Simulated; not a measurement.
{"formula": "Zr3Ru4Sn", "space_group": "R-3m", "property": "relaxed structure and formation energy", "method": {"name": "r²SCAN", "program": "dft", "known_error": "On alloys and other crystals with few anions or none in our tests, it missed measured formation enthalpies by 0.05 eV per atom and volumes by 1.5% on average. Its competing phases and elements may have used any of our builds. Put on one zero, their energies agreed within 0.13 meV per atom in nine of ten, but about one magnetic run in fifty ended in another state."}, "notes": ["A learned potential took the relaxation's first steps, and DFT finished it. No distortion of lower symmetry was looked for, except any that an order of spins or orbitals brings, so the crystal may be unstable against one.", "The values with spin–orbit coupling rest on a further run, with no atom moved. All the others leave it out.", "The hull is built from a list of measured and predicted phases of these elements, in the same method. Most of those were relaxed by a learned potential and then loosely by DFT, which in a few left the potential's cell as it was.", "In our tests the cohesive energies of 22 transition metals missed by 0.4 eV per atom on average, and a compound carries its elements' errors in proportion.", "A label such as Zr1 counts that element's sites, in the structure's order.", "The formation energy is relative to ω-Zr (lower in r²SCAN than its usual form), hcp Ru and grey Sn.", "Our list of phases has no other structure of this formula, so none was compared.", "In an intermetallic compound, boride, carbide or silicide of a transition metal, the gap in r²SCAN can be too wide as well as too narrow."], "caution": "Some of these results are doubtful; see the notes after them.", "values": {"formation_energy_eV_per_atom": -0.687, "energy_above_hull_meV_per_atom": 1, "cohesive_energy_eV_per_atom": 6.38, "band_gap_eV": 0.1, "gap_is_direct": true, "least_direct_gap_eV": 0.1, "density_g_per_cm3": 9.7, "volume_Å3_per_atom": 17.05, "magnetic_order": "none", "formation_energy_with_spin_orbit_eV_per_atom": -0.685, "band_gap_with_spin_orbit_eV": 0.09, "least_direct_gap_with_spin_orbit_eV": 0.09, "dimensions_of_bonding": 3, "is_polar": false, "nearest_neighbours_Å": {"Zr–Ru": 2.77, "Ru–Sn": 2.82}, "neighbours": {"Zr1": "8 Ru (2 at 2.77 and 6 at 2.79 Å) and 6 Zr at 3.28 Å", "Zr2": "8 Ru at 2.77 to 2.85 Å, 3 Sn at 3.20 Å and 3 Zr at 3.28 Å", "Ru1": "5 Zr (4 at 2.77 and 1 at 2.81 Å), 3 Sn at 2.82 Å and 6 Ru (3 at 3.23 and 3 at 3.31 Å)", "Ru2": "7 Zr (3 at 2.79, 3 at 2.84 and 1 at 2.85 Å), 1 Sn at 2.85 Å and 6 Ru (3 at 3.21 and 3 at 3.23 Å)", "Sn": "8 Ru (6 at 2.82 and 2 at 2.85 Å) and 6 Zr at 3.20 Å"}, "lowest_mixture_of_other_formulas": [{"formula": "ZrRu", "space_group": "Pm-3m", "share_of_atoms": 0.5, "formation_energy_eV_per_atom": -0.72, "structure_is_from": "the Materials Project"}, {"formula": "Ru2ZrSn", "space_group": "Fm-3m", "share_of_atoms": 0.5, "formation_energy_eV_per_atom": -0.655, "structure_is_from": "the Materials Project"}], "energy_above_that_mixture_meV_per_atom": 1}, "structure": {"cell": {"a": 4.578, "c": 22.55}, "sites": [["Zr", "3a", 0, 0, 0], ["Zr", "6c", 0, 0, 0.247], ["Ru", "6c", 0, 0, 0.1227], ["Ru", "6c", 0, 0, 0.3736], ["Sn", "3b", 0, 0, 0.5]], "relaxed_in": "r²SCAN", "before_relaxation": {"source": "a calculated one from the Alexandria database", "space_group": "R-3m", "cell": {"a": 4.606, "c": 22.687}, "sites": [["Zr", "3a", 0, 0, 0], ["Zr", "6c", 0, 0, 0.2473], ["Ru", "6c", 0, 0, 0.1226], ["Ru", "6c", 0, 0, 0.3735], ["Sn", "3b", 0, 0, 0.5]]}}, "notes_on_the_results": {"notes": ["With a gap as narrow as this crystal's, r²SCAN can put the wrong valley lowest, as it does in Ge.", "No moments survive from a start with parallel spins.", "The band gap is direct, at the zone-boundary point k = (0, 0.5, 1). Here k is in the reciprocal axes of the conventional cell.", "Spin–orbit coupling changes the gap by at most a third, and on average narrows the direct gaps by under a third of the least one, so the bands are taken not to be inverted by it."]}, "run_times": {"relaxation_and_ground_state": ["The learned potential PET-MAD, first guess at the structure, which DFT may not use (8 atoms): 11 s on 4 vCPUs (AMD EPYC).", "r²SCAN single point, 5 runs (8 atoms): from 5 s (108 k-points, light settings) to 9 s (64 k-points, spin-polarised) on 4 vCPUs (AMD EPYC), summing to 36 s.", "r²SCAN relaxation (8 atoms, 256 k-points, 5 steps): 15 s on 4 vCPUs (AMD EPYC).", "r²SCAN single point with band energies, 3 runs (8 atoms, 196 k-points): from 7 s (bands at 5 k-points) to 15 s (bands at 98 k-points) on 4 vCPUs (AMD EPYC), summing to 29 s.", "r²SCAN+SOC single point with band energies (8 atoms, 108 k-points, bands at 8 k-points): 14 s on 4 vCPUs (AMD EPYC).", "r²SCAN+SOC single point with band energies (8 atoms, 108 k-points, with a search for the band edges over many further k-points): 7 s on 16 vCPUs (AMD EPYC).", "Together these used 8.9 vCPU-minutes."]}}